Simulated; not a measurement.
{"formula": "Ba4Bi2O", "space_group": "I4mm", "property": "point defect", "of": {"defect": "interstitial Ba"}, "method": {"name": "HSE06 supercell at one k-point, with the atoms held where r²SCAN+rVV10 left them after a search in PBEsol, and corrected for its size", "program": "VASP 6.6.1, with our DFT code for the band gap and the permittivities, and pydefect 0.10.1 for the correction"}, "notes": ["Charges from +2 to −2 were calculated, in a supercell of 56 atoms whose images lie 10.5 Å apart. There, at one mean-value k-point, away from Γ, VASP relaxed 13 defect structures with PBEsol, and then, with r²SCAN+rVV10, the best at each charge that the defect held. A relaxation stops, often at its first step in the second functional, once it is predicted to gain under 4 meV more in the first or 8 meV in the second, and that gain is counted. One that runs out of steps may have up to 50 meV left. The size correction (after Kumagai and Oba) uses a static permittivity of 19 to 24 by axis.", "Only its likeliest places were calculated, so a lower one may have been missed. Only the nearest neighbours are listed, so longer bonds may be left out.", "The remaining notes are on the crystal's structure and ground state.", "The ground state's two gaps alone don't show whether spin–orbit coupling has inverted the bands.", "Without spin–orbit coupling, the gap in r²SCAN+rVV10 of a compound of Pb, Bi or Po can be far wider than the real one, as it is in PbTe and Bi₂Te₃.", "With spin–orbit coupling a gap in r²SCAN+rVV10 is usually too narrow, unless the bands are inverted, so it needn't be nearer the real one than the gap without."], "caution": "Some of these results are doubtful; see the notes after them.", "structure": {"cell": {"a": 5.26, "c": 18.766}, "sites": [["Ba", "2a", 0, 0, 0], ["Ba", "2a", 0, 0, 0.3436], ["Ba", "4b", 0, 0.5, 0.1632], ["Bi", "2a", 0, 0, 0.5276], ["Bi", "2a", 0, 0, 0.8023], ["O", "2a", 0, 0, 0.144]], "relaxed_in": "r²SCAN+rVV10", "starting_structure": "a calculated one from the Materials Project"}, "values": {"host_band_gap_eV": 1.07, "stable_charges": [2, 1, 0], "further_charges_may_be_stable": true, "transition_levels": [{"charges": "+2/+1", "above_valence_band_eV": null, "below_conduction_band_eV": null}, {"charges": "+1/0", "above_valence_band_eV": null, "below_conduction_band_eV": null}]}, "ground_state": {"method": "r²SCAN+rVV10", "program": "our DFT code", "energy_above_hull_meV_per_atom": 0, "magnetic_order": "none"}, "notes_on_the_results": {"notes": ["VASP then ran HSE06 on four of the defect's structures and on the perfect cell, with the atoms held. Those are the states that were stable in r²SCAN or might become so, and the hybrid hasn't tested any other charge. The valence-band top is the perfect cell's highest level, moved by r²SCAN's step from its k-point to the true top, and the gap of 1.1 eV is HSE06's by our DFT code. These values leave out spin–orbit coupling, which narrows the ground state's gap by 0.52 eV.", "A carrier that is widely spread in r²SCAN isn't shown to be localised in the hybrid. In so small a cell its exchange with itself and the size correction then make its level too deep, so that isn't settled.", "As the Fermi level rises through the gap, the defect's charge goes from +2 to +1, then 0. (+2/+1) isn't settled, and came out 1.01 eV above the valence-band top and 0.06 eV below the conduction-band bottom. (+1/0) isn't settled: at a charge of 0, a further electron may well be held like the one before it, but this method can't show by how much. It isn't known whether the defect can turn negative.", "Counting from the valence-band top, the study from r²SCAN+rVV10's energies, in the same gap, has (+2/+1) not settled; (+1/0) not settled. Not all of that study's levels are settled.", "At a charge of +2, it has 4 Bi at 3.36 Å and 4 Ba at 3.44 to 3.49 Å. At a charge of +1, with one unpaired electron and 54% of the atoms' spin on three Ba, it has 4 Bi at 3.39 Å and 4 Ba at 3.44 to 3.49 Å.", "At a charge of +1 the structure wasn't relaxed in the hybrid, and may spread the electron too far in so polar a crystal, so its level may be deeper.", "These further numbers aren't settled. By HSE06's own states, at +2, +1, 0 and −1, (+1/0) lies 0.21 eV inside the conduction band."], "on_the_method": {"known_error": "This sort of defect wasn't checked systematically, but donors' levels deeper than 0.1 eV were 0.3 eV from measured ones on average, and anion vacancies' 0.5 eV."}}, "run_times": {"this_property": ["Our DFT code, r²SCAN single point, 2 runs (7 atoms): 6 s (36 k-points) and 18 s (147 k-points) on 4 vCPUs (Intel Xeon).", "Our DFT code, r²SCAN single point with band energies, 2 runs (7 atoms, 100 k-points): 8 s (bands at 3 k-points) and 15 s (bands at 59 k-points) on 4 vCPUs.", "Our DFT code, HSE06 single point with band energies (7 atoms, 75 k-points, bands at 1 k-point): 65 s on 16 vCPUs (AMD EPYC).", "Our DFT code, r²SCAN single point with band energies (7 atoms, 64 k-points, bands at 4 k-points): 9 s on 4 vCPUs (AMD EPYC).", "Our DFT code, r²SCAN DFPT Γ-point phonons, permittivity and Born charges with their ground state (7 atoms, 100 k-points, 600-point k-mesh for the density and further k-points of its own for the field's response): 52 s on 16 vCPUs (AMD EPYC).", "pydefect, finite-size charge corrections, 23 runs: 2 to 10 s each on 4 vCPUs, summing to 63 s.", "Its runs, timed or not, include those on the perfect crystal, and the semilocal search for the defect's structures."]}}